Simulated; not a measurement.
{"formula": "Rh3SnBi2", "space_group": "Cmcm", "property": "relaxed structure and formation energy", "method": {"name": "r²SCAN", "program": "dft", "known_error": "On compounds other than oxides and halides in our tests, it missed measured formation enthalpies by 0.06 eV per atom and volumes by 1.6% on average. Its competing phases and elements may have used any of our builds. Put on one zero, their energies agreed within 0.13 meV per atom in nine of ten, but about one magnetic run in fifty ended in another state."}, "notes": ["A learned potential took the relaxation's first steps, and DFT finished it. No distortion of lower symmetry was looked for, except any that an order of spins or orbitals brings, so the crystal may be unstable against one.", "The values with spin–orbit coupling rest on a further run, with no atom moved. All the others leave it out. In our tests on four compounds of Pb, formation energies lay 0.12 eV per atom below measured enthalpies on average without the coupling, and 0.03 below with it.", "The hull is built from a list of measured and predicted phases of these elements, in the same method. Most of those were relaxed by a learned potential and then loosely by DFT, which in a few left the potential's cell as it was.", "In our tests the cohesive energies of 22 transition metals missed by 0.4 eV per atom on average, and a compound carries its elements' errors in proportion.", "Without spin–orbit coupling, which lowers free atoms of Tl, Pb, Bi and Po, the cohesive energy is too high.", "The states at the Fermi level are averaged over about 0.1 eV.", "A label such as Rh1 counts that element's sites, in the structure's order.", "The formation energy is relative to fcc Rh, grey Sn and rhombohedral Bi.", "Our list of phases has no other structure of this formula, so none was compared.", "r²SCAN puts grey tin, the reference for Sn, about 0.1 eV per atom too far below white tin, the metal (against the real difference in Mehl et al., arXiv:2010.07168). So a metal's formation energy can be about 0.1 eV too high for each Sn atom, as our fit to measured intermetallics also finds, with a wide scatter. That changes its energy above the hull only where elemental Sn is a competing phase."], "structure": {"cell": {"a": 12.159, "b": 7.063, "c": 5.683}, "sites": [["Rh", "4a", 0, 0, 0], ["Rh", "8e", 0.34, 0, 0], ["Sn", "4c", 0, 0.3303, 0.25], ["Bi", "8g", 0.1673, 0.833, 0.25]], "relaxed_in": "r²SCAN", "before_relaxation": {"source": "a calculated one from the Alexandria database", "space_group": "Cmcm", "cell": {"a": 12.236, "b": 7.128, "c": 5.736}, "sites": [["Rh", "4a", 0, 0, 0], ["Rh", "8e", 0.3404, 0, 0], ["Sn", "4c", 0, 0.3292, 0.25], ["Bi", "8g", 0.1674, 0.8329, 0.25]]}}, "values": {"formation_energy_eV_per_atom": -0.291, "energy_above_hull_meV_per_atom": 8, "cohesive_energy_eV_per_atom": 4.32, "band_gap_eV": 0.0, "states_at_fermi_level_per_eV_per_atom": 0.48, "unenhanced_sommerfeld_coefficient_mJ_per_K2_per_mol_of_atoms": 1.13, "density_g_per_cm3": 11.51, "volume_Å3_per_atom": 20.33, "magnetic_order": "none", "formation_energy_with_spin_orbit_eV_per_atom": -0.236, "band_gap_with_spin_orbit_eV": 0.0, "states_at_fermi_level_with_spin_orbit_per_eV_per_atom": 0.5, "dimensions_of_bonding": 3, "is_polar": false, "nearest_neighbours_Å": {"Rh–Sn": 2.69, "Rh–Bi": 2.75}, "neighbours": {"Rh1": "2 Sn at 2.73 Å, 4 Bi at 2.75 Å and 2 Rh at 2.84 Å", "Rh2": "2 Sn at 2.69 Å, 4 Bi (2 at 2.75 and 2 at 2.80 Å) and 2 Rh at 2.84 Å", "Sn": "6 Rh (4 at 2.69 and 2 at 2.73 Å) [distorted trigonal prism]", "Bi": "6 Rh (4 at 2.75 and 2 at 2.80 Å)"}, "shortest_distances_of_other_pairs_Å": {"Bi–Bi": 3.67, "Sn–Bi": 3.68, "Sn–Sn": 3.72}, "lowest_mixture_of_other_formulas": [{"formula": "Rh2SnBi", "space_group": "P2_1/c", "share_of_atoms": 0.667, "formation_energy_eV_per_atom": -0.352, "structure_is_from": "OQMD"}, {"formula": "RhBi", "space_group": "P6_3/mmc", "share_of_atoms": 0.333, "formation_energy_eV_per_atom": -0.192, "structure_is_from": "the Materials Project"}], "energy_above_that_mixture_meV_per_atom": 8}, "notes_on_the_results": {"notes": ["The relaxed crystal is itself among the listed phases, one from Alexandria.", "No lower state came from starting with parallel spins."]}, "run_times": {"relaxation_and_ground_state": ["The learned potential PET-MAD, first guess at the structure, which DFT may not use (12 atoms): 11 s on 4 vCPUs (AMD EPYC).", "r²SCAN single point, 5 runs (12 atoms): from 9 s (120 k-points, spin-polarised, light settings) to 42 s (360 k-points) on 4 vCPUs, summing to 90 s.", "r²SCAN relaxation, 2 runs (12 atoms): 53 s (360 k-points, 3 steps) and 80 s (160 k-points, 4 steps) on 4 vCPUs.", "r²SCAN single point with band energies (12 atoms, 192 k-points, bands at 166 k-points): 47 s on 4 vCPUs (Intel Xeon Platinum 8488C).", "r²SCAN single point with density of states (12 atoms, 80 k-points, 640-point k-mesh for the density of states): 35 s on 4 vCPUs (Intel Xeon Platinum 8488C).", "r²SCAN+SOC single point with density of states (12 atoms, 80 k-points, 640-point k-mesh for the density of states): 23 s on 16 vCPUs (AMD EPYC).", "Together these used 27 vCPU-minutes."]}}